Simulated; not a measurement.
{"formula": "La5Rh3", "space_group": "P-1", "property": "relaxed structure and formation energy", "method": {"name": "r²SCAN", "program": "dft", "known_error": "On alloys and other crystals with few anions or none in our tests, it missed measured formation enthalpies by 0.05 eV per atom and volumes by 1.5% on average. Its competing phases and elements may have used any of our builds. Put on one zero, their energies agreed within 0.13 meV per atom in nine of ten, but about one magnetic run in fifty ended in another state."}, "notes": ["A learned potential took the relaxation's first steps, and DFT finished it. No distortion of lower symmetry was looked for, except any that an order of spins or orbitals brings, so the crystal may be unstable against one.", "The hull is built from a list of measured and predicted phases of these elements, in the same method. Most of those were relaxed by a learned potential and then loosely by DFT, which in a few left the potential's cell as it was.", "In our tests the cohesive energies of 22 transition metals missed by 0.4 eV per atom on average, and a compound carries its elements' errors in proportion.", "The states at the Fermi level are averaged over about 0.1 eV.", "A label such as La1 counts that element's sites, in the structure's order.", "The formation energy is relative to double hcp La and fcc Rh."], "values": {"formation_energy_eV_per_atom": -0.67, "energy_above_hull_meV_per_atom": 0, "cohesive_energy_eV_per_atom": 5.17, "band_gap_eV": 0.0, "states_at_fermi_level_per_eV_per_atom": 0.71, "unenhanced_sommerfeld_coefficient_mJ_per_K2_per_mol_of_atoms": 1.67, "density_g_per_cm3": 7.28, "volume_Å3_per_atom": 28.59, "magnetic_order": "none", "dimensions_of_bonding": 3, "is_polar": false, "nearest_neighbours_Å": {"La–Rh": 2.74}, "neighbours": {"La1": "4 Rh at 2.88 to 3.08 Å and 6 La at 3.67 to 3.93 Å", "La2": "5 Rh at 2.88 to 3.38 Å and 6 La at 3.67 to 3.93 Å", "La3": "4 Rh at 2.81 to 3.07 Å and 9 La at 3.66 to 4.02 Å", "La4": "4 Rh at 2.88 to 3.23 Å and 8 La at 3.61 to 4.02 Å", "La5": "4 Rh at 2.74 to 3.30 Å and 9 La at 3.61 to 4.19 Å", "Rh1 and Rh2": "7 La at 2.74 to 3.38 Å and 1 Rh at 2.99 to 3.04 Å", "Rh3": "7 La at 2.90 to 3.30 Å"}, "lowest_mixture_of_other_formulas": [{"formula": "La4Rh3", "space_group": "I-43d", "share_of_atoms": 0.583, "formation_energy_eV_per_atom": -0.736, "structure_is_from": "the Materials Project"}, {"formula": "La7Rh3", "space_group": "P6_3mc", "share_of_atoms": 0.417, "formation_energy_eV_per_atom": -0.572, "structure_is_from": "the Materials Project"}], "energy_above_that_mixture_meV_per_atom": -3}, "structure": {"cell": {"a": 6.928, "b": 7.478, "c": 9.178, "alpha": 87.54, "beta": 79.57, "gamma": 78.04}, "sites": [["La", "2i", 0.0241, 0.2974, 0.3355], ["La", "2i", 0.1238, 0.8101, 0.2448], ["La", "2i", 0.2734, 0.4352, 0.9556], ["La", "2i", 0.3621, 0.9101, 0.8348], ["La", "2i", 0.4573, 0.2654, 0.5365], ["Rh", "2i", 0.0129, 0.1918, 0.04], ["Rh", "2i", 0.2001, 0.9952, 0.5412], ["Rh", "2i", 0.3987, 0.4605, 0.2513]], "relaxed_in": "r²SCAN", "before_relaxation": {"source": "a calculated one from the Alexandria database", "space_group": "P-1", "cell": {"a": 6.902, "b": 7.5, "c": 9.175, "alpha": 87.82, "beta": 79.39, "gamma": 78.4}, "sites": [["La", "2i", 0.0155, 0.3037, 0.3393], ["La", "2i", 0.1236, 0.8156, 0.243], ["La", "2i", 0.2735, 0.4368, 0.9563], ["La", "2i", 0.3706, 0.9106, 0.8311], ["La", "2i", 0.4507, 0.2693, 0.5418], ["Rh", "2i", 0.012, 0.1897, 0.0429], ["Rh", "2i", 0.2025, 0.9957, 0.5367], ["Rh", "2i", 0.3956, 0.4613, 0.2553]]}}, "notes_on_the_results": {"notes": ["Another structure of this formula, one built by analogy with a form of La₅Ir₃, in space group P4/ncc, lies 11 meV per atom above the crystal.", "No lower state came from starting with parallel or opposed spins."]}, "run_times": {"relaxation_and_ground_state": ["The learned potential PET-MAD, first guess at the structure, which DFT may not use (16 atoms): 11 s on 4 vCPUs (AMD EPYC).", "r²SCAN single point, 14 runs (16 atoms): from 13 s (75 k-points, light settings) to 86 s (75 k-points, spin-polarised, light settings) on 16 vCPUs (AMD EPYC), summing to 8.4 min.", "r²SCAN relaxation (16 atoms, 96 k-points, 6 steps): 38 s on 16 vCPUs (AMD EPYC).", "r²SCAN single point with band energies (16 atoms, 120 k-points, bands at 313 k-points): 58 s on 16 vCPUs (AMD EPYC).", "Together these used 2.7 vCPU-hours."]}}